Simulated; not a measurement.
{"formula": "Mg14CoSn", "space_group": "P-6m2", "property": "magnetic ground state among collinear orders", "method": {"name": "r²SCAN", "program": "dft", "known_error": "On metals of V to Ni other than oxides and halides in our tests, it told rightly whether a magnet has a net moment or is an antiferromagnet in 82 of 96, made strong magnets' net moments 14% too large on average, and gave moments to 13 of 22 that have no magnetic order. Its competing phases and elements may have used any of our builds. Put on one zero, their energies agreed within 0.13 meV per atom in nine of ten, but about one magnetic run in fifty ended in another state."}, "notes": ["The moments are spins alone, and a site's is that within a sphere whose radius is about 0.4 of its atom's shortest bond.", "The values with spin–orbit coupling rest on a further run, with no atom moved and the spins started along c. All the others leave it out.", "r²SCAN puts the magnetic metals Cr, Fe and Co too low in energy beside many of their compounds, so one that has been made can seem unstable, most of all where that element is among its competing phases.", "Plain r²SCAN's moments in the antiferromagnetic metals that we tested were about right where the measured ones are large, but 1 to 2 μB too high where those are about 2 μB or less. Plain r²SCAN also gives moments, small or large, to many metals that have no magnetic order."], "caution": "Some of these results are doubtful; see the notes after them.", "values": {"magnetic_order": "antiferromagnetic", "kind_of_order_is_decided_in_this_method": true, "net_moment_μB_per_formula_unit": 0.0, "site_moments_μB": {"Co": [1.85, -1.85]}, "with_spin_orbit": {"sizes_of_spin_moments_μB": {"Co": 1.85}}, "without_it_on_the_same_k_points": {"sizes_of_spin_moments_μB": {"Co": 1.85}}, "list_of_orders_from_another_structure_or_filling": [{"order": "the ground state's order (spins opposed in 2/3 of the Co–Co pairs at 6.27 Å and all at 10.03 Å)", "energy_meV_per_magnetic_atom": -204}, {"order": "spins opposed in 2/3 of the Co–Co pairs at 6.27 Å and none at 10.03 Å", "energy_meV_per_magnetic_atom": -182}, {"order": "spins opposed in none of the Co–Co pairs at 6.27 Å and all at 10.03 Å", "energy_meV_per_magnetic_atom": -25}, {"order": "parallel spins", "energy_meV_per_magnetic_atom": 0}]}, "structure": {"cell": {"a": 6.27, "c": 10.082}, "sites": [["Mg", "2g", 0, 0, 0.2512], ["Mg", "3j", 0.8352, 0.1648, 0], ["Mg", "3k", 0.8328, 0.1672, 0.5], ["Mg", "6n", 0.496, 0.504, 0.2382], ["Co", "1c", "1/3", "2/3", 0], ["Sn", "1d", "1/3", "2/3", 0.5]], "relaxed_in": "r²SCAN", "starting_structure": "a calculated one from the Alexandria database"}, "ground_state": {"method": "r²SCAN", "program": "dft", "energy_above_hull_meV_per_atom": 92}, "notes_on_the_results": {"notes": ["By their coarse meshes of k-points, the list's energies can be several meV off.", "Spins are opposed in 2/3 of the Co–Co pairs at 6.27 Å. The spins form alternating (101) layers, 4.8 Å apart. With its spins parallel, the net moment is 1.54 μB per formula unit, which counts the spin outside the spheres too.", "This is the lowest state found from five collinear starts. The list's distances and energies, per Co, are from rougher runs with fewer k-points, on the structure to which parallel spins first relaxed. With the two compared states relaxed and with the full k-points, this state lies 24 meV per Co below parallel spins. The list leaves out the state without moments, which lies at +271.", "Parallel spins gain 112 meV per Co by a distortion that changes the crystal's symmetry, to which an opposed order led, and the comparison allows for that.", "In its magnetic order, a distortion shifts atoms by up to 0.02 Å, which is averaged out in the structure that is given.", "The list is from before parallel spins gained 112 meV per Co, so its differences hold much of that gain, and aren't couplings of the spins."]}}